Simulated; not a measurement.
{"formula": "CdZn4Se4S", "space_group": "Imm2", "property": "second-order optical susceptibility", "method": {"name": "r²SCAN perturbation theory to third order, for the electrons at low frequency with the ions held", "program": "The DFT code, with our own scripts for the figures over directions", "known_error": "In our tests on 17 crystals with gaps over 1.5 eV in r²SCAN, a main entry was typically 15% from the one measured with infrared light and at worst 3 times it, in NaNO₂, and small entries were far rougher."}, "notes": ["The response has local fields but no excitons, and keeps r²SCAN's own gap, which is about 1.8 eV on its k-mesh, though a mesh can miss the band edges.", "d is half of χ⁽²⁾, in Voigt's notation with x, y and z along a, b and c. Symmetry, and Kleinman's at low frequency, gives the entries that aren't listed, and all change sign in the inverted crystal.", "A powder's d is Kurtz and Perry's root mean square over orientations, which ignores phase matching. The largest d is a size, without its sign.", "A direction in square brackets is a lattice vector's.", "The remaining notes are on the crystal's structure and ground state.", "The gap in r²SCAN is typically 20 to 30% too narrow, by our tests."], "structure": {"cell": {"a": 4.03, "b": 20.11, "c": 5.722}, "sites": [["Cd", "2a", 0, 0, 0], ["Zn", "4d", 0, 0.203, 0.0213], ["Zn", "4d", 0, 0.4007, 0.0198], ["Se", "4d", 0, 0.105, 0.2758], ["Se", "4d", 0, 0.3016, 0.2743], ["S", "2b", 0, 0.5, 0.2309]], "relaxed_in": "r²SCAN", "starting_structure": "a calculated one from the Materials Project"}, "values": {"powder_d_pm_per_V": 18.5, "largest_d_with_pump_and_harmonic_polarised_alike_pm_per_V": 25.5, "light_polarised_for_that_d": "along [201]", "d_pm_per_V": {"d31": -22.1, "d32": 21.7, "d33": 0.04}, "refractive_indices_for_light_polarised": {"along a": 2.497, "along b": 2.497, "along c": 2.501}, "miller_ratio_pm_per_V": 0.129}, "ground_state": {"method": "r²SCAN", "program": "dft", "energy_above_hull_meV_per_atom": 13, "magnetic_order": "none"}, "notes_on_the_results": {"notes": ["Miller's ratio is the powder's d over the cube of the mean linear susceptibility. The run bounds its own numerical error at 0.01 pm/V in an entry of d."]}, "run_times": {"this_property": ["r²SCAN DFPT Raman tensors and χ⁽²⁾ with their ground state (10 atoms, 48 k-points, 384-point k-mesh for the density and further k-points of its own for the field's response): 5.2 min on 16 vCPUs (AMD EPYC)."]}}